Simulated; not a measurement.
{"formula": "Y2ZnSe4", "space_group": "Fd-3m", "property": "point defect", "of": {"defect": "Zn vacancy"}, "method": {"name": "r²SCAN+rVV10 supercell at one k-point, searched from several starting structures in PBEsol, corrected for its size, and set against HSE06's band edges", "program": "VASP 6.6.1, with our DFT code for the band edges and the permittivity, and pydefect 0.10.1 for the correction"}, "notes": ["Charges from +2 to −2 were calculated, in a supercell of 56 atoms whose images lie 11.4 Å apart. There, at one mean-value k-point, away from Γ, VASP relaxed 16 defect structures with PBEsol, and then, with r²SCAN+rVV10, the best at each charge that the defect held. A relaxation stops, often at its first step in the second functional, once it is predicted to gain under 4 meV more in the first or 8 meV in the second, and that gain is counted. One that runs out of steps may have up to 50 meV left. The size correction (after Kumagai and Oba) uses a static permittivity of 14.6.", "At a charge of 0 or above, the vacancy's holes can bond the anions around it in many ways. So further starting structures brought those anions together, or moved one towards the empty site. The most promising new structures, if any, were also relaxed in r²SCAN+rVV10, and count where it finds them clearly lower. A still lower one isn't ruled out.", "The remaining notes are on the crystal's structure and ground state.", "A real form can lie above another if it is made at high pressure or temperature. DFT can also misrank two forms, as r²SCAN puts rutile above anatase, and hcp Co above bcc."], "caution": "Some of these results are doubtful; see the notes after them.", "structure": {"origin_choice": 2, "cell": {"a": 11.412}, "sites": [["Y", "16c", 0, 0, 0], ["Zn", "8b", 0.375, 0.375, 0.375], ["Se", "32e", 0.2492, 0.2492, 0.2492]], "relaxed_in": "r²SCAN+rVV10", "starting_structure": "a calculated one from the Materials Project"}, "values": {"host_band_gap_eV": 1.06, "stable_charges": null, "transition_levels": [{"charges": "0/-2", "above_valence_band_eV": null, "below_conduction_band_eV": null}], "formation_energy_with_fermi_level_at_valence_band_top_eV": {"+2": 1.88, "0": null, "-2": 2.69}, "formation_energy_with_fermi_level_in_mid_gap_eV": 1.63, "growth_for_these_energies": {"favours_the_defect": "most", "chemical_potentials_from_elements_at_0_K_eV": {"Zn": -1.42}, "in_equilibrium_with": ["the phases into which the crystal would decompose, in its place", "solid Y₂Se₃ from the Materials Project", "solid ZnSe from the Materials Project", "solid Y₈Se₁₅ (structure by analogy)"]}, "opposite_growth": {"chemical_potentials_from_elements_at_0_K_eV": {"Zn": 0.0}, "in_equilibrium_with": ["the phases into which the crystal would decompose, in its place", "elemental Zn"], "adds_to_formation_energy_eV": 1.42}}, "ground_state": {"method": "r²SCAN+rVV10", "program": "our DFT code", "energy_above_hull_meV_per_atom": 47, "magnetic_order": "none"}, "notes_on_the_results": {"notes": ["Aligned by the mean electrostatic potential, HSE06's valence-band top lies 0.28 eV below r²SCAN+rVV10's, and its conduction-band bottom 0.16 eV above r²SCAN+rVV10's, whose gap is 0.62 eV with the supercell's settings. Unless it is said below, a deep level stays put while those edges move, so its depth changes by that edge's shift.", "The level (0/−2) isn't given: a further hole may well be held like the one before it, but this method can't show how deeply.", "At a charge of −2, its 4 nearest Se (at first 2.49 Å away) move about 0.05 Å outwards. At a charge of +2, one Se atom nearby moves 3.2 Å, into the empty site, and then has 3 Se at 2.51 Å.", "These energies put the crystal 47 meV per atom above its competing phases of other formulas, so it is taken as level with them, which narrows the chemical potentials' range or fixes them.", "These further numbers aren't settled. By r²SCAN+rVV10's own states, at +2, +1, 0 and −2, without the trapped one, (+2/−2) lies 0.20 eV above the valence-band top. The distortion that traps the hole costs 0.91 eV, so that its light would peak at 0.13 eV.", "Whether a charge more positive than 0 is stable isn't known, since that turns on an energy that this method can't give.", "These numbers aren't settled, and are only for information. The charges that came out stable are +2 and −2. With the Fermi level at the valence-band top, the formation energy came out at 2.61 eV or less at a charge of 0. A bound isn't a run's energy, but that of the next charge with a weakly bound carrier added. Counted from the valence-band top, the runs put the level (+2/−2) at 0.20 eV.", "With the Fermi level at the valence-band top, the formation energy is 2.67 eV at a charge of −1. By these runs that charge is never stable.", "At a charge of +2 it has in effect become Se on Zn's site beside a vacancy of Se. No barrier to that change was calculated, so a plain vacancy may persist, with other levels. Only the nearest neighbours are listed, so longer bonds may be left out.", "The remaining notes are on the crystal's structure and ground state.", "Another structure of this formula, one built by analogy with a form of Y₂ZnS₄, in space group Pnma, lies 24 meV per atom below the crystal.", "At its size, the gap in r²SCAN+rVV10 is typically 20 to 40% too narrow, by our tests, and can be under half the real one."], "on_the_method": {"known_error": "This sort of defect wasn't checked systematically, but donors' levels deeper than 0.1 eV were 0.4 eV from measured ones on average, and anion vacancies' 0.6 eV; formation energies were 0.5 eV off for Schottky and Frenkel pairs, nearly all in halides, and a like calculation of neutral oxygen vacancies was 0.8 eV off."}}, "run_times": {"this_property": ["Our DFT code, r²SCAN single point, 2 runs (14 atoms): 7 s (3×3×3 k-mesh) and 12 s (5×5×5 k-mesh) on 4 vCPUs (AMD EPYC).", "Our DFT code, r²SCAN single point with band energies, 2 runs (14 atoms, 4×4×4 k-mesh): 11 s (bands at 2 k-points) and 21 s (bands at 32 k-points) on 4 vCPUs (AMD EPYC).", "Our DFT code, HSE06 single point (14 atoms, 4×4×4 k-mesh): 40 s on 16 vCPUs (Intel Xeon).", "Our DFT code, r²SCAN single point with band energies (14 atoms, 4×4×4 k-mesh, bands at 4 k-points): 13 s on 4 vCPUs (Intel Xeon).", "Our DFT code, r²SCAN DFPT Γ-point phonons, permittivity and Born charges with their ground state (14 atoms, 5×5×5 k-mesh, 7×7×7 k-mesh for the density and further k-points of its own for the field's response): 74 s on 16 vCPUs (AMD EPYC).", "pydefect, finite-size charge corrections, 17 runs: 2 to 3 s each on 4 vCPUs, summing to 37 s.", "Its runs, timed or not, include those on the perfect crystal, and any on an element, but not those behind its hull of competing phases."]}}